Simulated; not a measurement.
{"formula": "SrMg2Bi2", "space_group": "P-3m1", "property": "barrier to an ion's migration", "of": {"ion": "Bi", "charge": -3, "mechanism": "vacancy", "path": "the easiest that leads in all three directions"}, "method": {"name": "r²SCAN+rVV10 in a supercell, on paths from nudged elastic bands in the learned potential PET-MAD", "program": "The DFT code, with UPET 0.3.1 and ASE 3.30 for the paths", "known_error": ""}, "notes": ["The barrier is the least energy, above the lowest form of one isolated vacancy, at which the hops that were found join into one network in three directions. The energy to make the vacancy, its binding to other defects, and zero-point motion are left out.", "The potential's own figures come from structures that the learned potential PET-MAD relaxed and DFT didn't. The potential was trained on r²SCAN, and has no notion of charge.", "The search follows a limited number of forms and hops, and can miss a lower path.", "Fixed settings of the search for hops, unless a run says otherwise: BFGS relaxes the defect's forms to 0.015 eV/Å or for 150 steps, whichever comes first. Each hop is first relaxed halfway along, in up to 5 of the roomiest ways past the atoms in between. Only hops that may bear on a barrier, and a few more, get a band, by one of those ways. Another way gets one only if its middle lies below that band's top, so a lower way can be missed. A band starts with 5 to 9 images between its ends, and has springs of 1 eV/Å² and the improved tangent. FIRE moves it to 0.3 eV/Å or for 25 steps, and then, with its top image climbing and looser limits for the others, to 0.04 eV/Å or for 80 steps. A band that passes a resting place is split there. A top image that hasn't settled is then moved on its own, by BFGS. A hop is given up if its ends relax to other places, if over 0.12 eV/Å is left on its top image, or if an atom jumps over 2.2 Å between images. In a larger cell BFGS relaxes each form and saddle to 0.01 eV/Å or for 110 steps, with a saddle kept from moving along its unstable mode, or along its band if none is found. It counts as lost there if its fastest atom's distance to one of its 4 nearest neighbours changes by over 0.3 Å. Any band still running 120 minutes into the search is stopped, and so is any relaxation at 180 minutes.", "Fixed settings of the denser bands in PET-MAD: up to 12 hops that still have no saddle, and may decide the easiest path or the barrier that was asked for, get such bands from two starts, and keep the lower. Those have 7 to 35 images between their ends, whatever number the run has set, and springs of 5 eV/Å². FIRE moves them whole for up to 250 steps, and only then do their top images climb, by BFGS. They are given up 220 minutes into the search, and in this potential the search's other two limits on time are 180 minutes longer than usual.", "Fixed settings of DFT's correction of a hop: it takes up to 10 quasi-Newton steps, which start from the potential's force constants and move no atom over 0.2 Å. They end once the next is predicted to change the energy by under 0.02 eV, or 0.06 after the last that is allowed, and that change is added. A saddle whose first forces reach 0.15 eV/Å (rms) is also tested by a step off it, if any step is left.", "The values leave out spin–orbit coupling.", "The remaining notes are on the crystal's structure and ground state.", "The ground state's two gaps alone don't show whether spin–orbit coupling has inverted the bands.", "Without spin–orbit coupling, the gap in r²SCAN+rVV10 of a compound of Pb, Bi or Po can be far wider than the real one, as it is in PbTe and Bi₂Te₃.", "With spin–orbit coupling a gap in r²SCAN+rVV10 is usually too narrow, unless the bands are inverted, so it needn't be nearer the real one than the gap without."], "values": {"barrier_in_all_three_directions_eV": 3.23, "hops_calculated_in_DFT": [{"between": "two Bi sites", "length_Å": 4.8, "saddle_above_the_lowest_form_eV": 2.53}, {"between": "two Bi sites", "length_Å": 4.88, "saddle_above_the_lowest_form_eV": 3.23}], "neighbours_of_the_moving_ion": {"at_the_limiting_saddle": "2 Mg at 2.98 Å and 2 Sr at 3.05 Å", "nearest_other_atom_there": "Sr at 3.90 Å", "nearest_Mg_there_had_they_not_moved": "3.28 Å", "nearest_Mg_when_it_is_on_its_lattice_site": "4 at 2.94 Å"}, "by_the_learned_potential_alone": {"barrier_in_all_three_directions_without_size_correction_eV": 3.31, "energies_along_the_limiting_hop_without_size_correction_eV": [0.0, 0.3, 1.2, 2.31, 3.05, 3.31, 2.99, 2.2, 1.14, 0.3, 0.02], "limiting_hop_bows_by_Å": 0.2}}, "structure": {"cell": {"a": 4.798, "c": 7.936}, "sites": [["Sr", "1a", 0, 0, 0], ["Mg", "2d", "1/3", "2/3", 0.3742], ["Bi", "2d", "1/3", "2/3", 0.7467]], "relaxed_in": "r²SCAN+rVV10", "starting_structure": "a calculated one from the Materials Project"}, "ground_state": {"method": "r²SCAN+rVV10", "program": "dft", "energy_above_hull_meV_per_atom": 0, "magnetic_order": "none"}, "notes_on_the_results": {"notes": ["The supercell has 45 atoms and repeats every 11.5 Å, with the crystal's lattice held. The vacancy is made by removing Bi³⁻, against a uniform background charge, so no polaron goes with it. A real vacancy may take a lower charge than that.", "The barrier isn't corrected for the strain between the defect and its periodic copies, which is often worth 0.1 eV. The potential's correction, from a cell of 315 atoms (23.4 Å), wasn't applied, since its energies shift there against each other by up to 0.40 eV, which for an anion's vacancy may come from a change of its charge in the potential, and not from strain. With the larger cell's energies, the potential's own barrier would go from 3.31 to 3.26 eV. No elastic band was run there, and its forms and saddles were only relaxed again, so one of them may have turned into another. By a sum over point charges, the charge's interaction with its copies makes the barrier too high by about 3.0 eV divided by the static permittivity, which wasn't calculated.", "On the potential's vacancy and saddle, r²SCAN+rVV10 found forces of 0.22 eV/Å (rms). Relaxing them in r²SCAN+rVV10 moved atoms by up to 0.77 Å. That took 4 steps for the vacancy and 4 steps for the saddle.", "Of 5 candidate hops, the potential has a finished band for 4. With no correction for the cell's size, it has the limiting hop's top at 3.31 eV. The lowest hops that this calculation left to the potential are one of 4.80 Å along a, with its top at 2.69 eV; one of 6.78 Å, at 4.54 eV. Those with no finished band include one of 6.84 Å, whose roughly relaxed middle lies at 5.79 eV.", "No barrier is given for the easiest path, since DFT didn't settle the saddle in 10 steps from the learned potential's structure.", "The potential's own barrier is rough, as any over 3 eV is, since a potential learns few cells that are so squeezed. To the potential this lattice is squeezed, with a mean pressure of 0.8 GPa, which can shift its own values.", "In the supercell the potential has 2.69 eV for the saddle that limits its own easiest path, and on the same structures, with no atom moved, a second potential, PET-OMat, has 2.42 eV."]}, "run_times": {"this_property": ["The learned potential PET-MAD, relaxations and nudged elastic bands for a vacancy's hops, then single points of the smaller cell in PET-OMat (44 atoms, at least 4 paths, minima and saddles relaxed again with 314 atoms): 1.7 min on 16 vCPUs (Intel Xeon).", "The learned potential PET-MAD, finite-difference Hessian to precondition DFT's steps, 3 runs (44 atoms): 20 to 32 s each on 4 vCPUs, summing to 81 s.", "r²SCAN+rVV10 single point, 15 runs (44 atoms, 1 k-point, charged cell): 36 to 53 s each on 4 vCPUs (Intel Xeon), summing to 11 min.", "Together these used 76 vCPU-minutes."]}}